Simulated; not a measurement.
{"formula": "CeZn2Al2", "space_group": "I4/mmm", "property": "a calculation that gave no result", "of": {"calculation": "magnetocrystalline anisotropy", "settings": {"functional": "r2SCAN", "self-consistent": false}}, "method": {"name": "magnetocrystalline anisotropy, for the crystal as relaxed in r²SCAN", "program": "dft"}, "notes": ["The remaining notes are on the crystal's structure and ground state.", "r²SCAN leaves the 4f electron of trivalent Ce at the Fermi level, which can make an insulator a metal. A partly filled 4f shell has several states in r²SCAN, and a calculation can end in one that is up to 0.1 eV per atom above the lowest.", "r²SCAN can give a metal moments that are too large, or that the real one lacks, and can choose the wrong order."], "caution": "The crystal's structure or ground state is in some doubt; see the notes after the results.", "structure": {"cell": {"a": 4.19, "c": 10.942}, "sites": [["Ce", "2a", 0, 0, 0], ["Zn", "4e", 0, 0, 0.3882], ["Al", "4d", 0, 0.5, 0.25]], "relaxed_in": "r²SCAN", "starting_structure": "a calculated one from the Materials Project"}, "ground_state": {"method": "r²SCAN", "program": "dft", "energy_above_hull_meV_per_atom": 0, "magnetic_order": "antiferromagnetic", "kind_of_order_is_decided_in_this_method": false}, "notes_on_the_results": {"notes": ["The anisotropy is not settled, since the spins' response to spin–orbit coupling could not be solved.", "The remaining notes are on the crystal's structure and ground state.", "The magnetic order is undecided, since the lowest states are too close to rank with confidence."]}, "run_times": {"this_calculation": ["r²SCAN single point with force-theorem magnetic anisotropy, stopped by an error (20 atoms, 144 k-points, spin-polarised): 86 s on 16 vCPUs (AMD EPYC)."]}}